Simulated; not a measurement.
{"formula": "Ba5Sn3", "space_group": "I4/mcm", "property": "surface energy and work function", "of": {"face": "(0 0 1)", "termination": "half a plane of Sn, with 2 Ba at 1.87 Å beneath it as cut"}, "method": {"name": "r²SCAN on a slab", "program": "dft", "known_error": "In our r²SCAN tests, work functions were 0.2 eV too low on average and up to 0.7 (37 faces of 16 crystals), and five elements' mean surface energies within 21% of measurement; compounds' are untested."}, "notes": ["The surface stress is rough: in our test on one face of a metal, it went from 0.8 to 1.9 N/m with the mesh and the thickness.", "The cut leaves half of one plane on each side, and a face that ends in a whole plane can have very different values.", "The cut breaks 12.2 Ba–Sn (3.82 to 4.29 Å) and 4.9 Ba–Ba (4.14 Å) bonds per nm², for the two new faces together.", "The slab is bare and stoichiometric. A learned potential (PET-OMat) chose its cut and starting positions, from which r²SCAN relaxed it, with its middle held. A reconstruction may have been missed, and no other thickness was tried.", "The values leave out spin–orbit coupling."], "structure": {"cell": {"a": 9.07, "c": 17.177}, "sites": [["Ba", "4c", 0, 0, 0], ["Ba", "16l", 0.1806, 0.6806, 0.1412], ["Sn", "4a", 0, 0, 0.25], ["Sn", "8h", 0.3857, 0.8857, 0]], "relaxed_in": "r²SCAN", "starting_structure": "a calculated one from the Materials Project", "slab": {"atoms": 32, "thickness_A": 17.2, "surface_cell": {"a": 9.07, "b": 9.07, "gamma": 90.0}}}, "values": {"surface_energy_J_per_m2": 0.53, "work_function_eV": 3.16, "tensile_surface_stress_averaged_over_directions_N_per_m": -0.2, "outer_atoms_move_out_from_slab_middle_A": {"Sn": -0.74}}, "ground_state": {"method": "r²SCAN", "program": "dft", "energy_above_hull_meV_per_atom": 16, "magnetic_order": "none"}, "notes_on_the_results": {"notes": ["Another cut of this face gives 0.62 J/m², as the mean of its two sides."]}, "run_times": {"this_property": ["The learned potential PET-OMat, first guess at the structure, which DFT may not use (16 atoms): 7 s on 4 vCPUs (AMD EPYC).", "The learned potential PET-OMat, screening and relaxations of candidate slabs, 3 runs (at most 112 atoms): from 41 s (1 face) to 7.1 min (14 faces) on 16 vCPUs, summing to 8.8 min.", "r²SCAN relaxation in a fixed cell, 6 runs (cell with vacuum): from 36 s (32 atoms, 16 k-points, 4 steps) to 3.5 min (64 atoms, 12 k-points, 5 steps) on 16 vCPUs (AMD EPYC), summing to 9.5 min.", "r²SCAN single point, 10 runs: from 33 s (32 atoms, 36 k-points, cell with vacuum) to 4.0 min (64 atoms, 24 k-points, cell with vacuum) on 16 vCPUs (AMD EPYC), summing to 15 min.", "r²SCAN single point with band energies (32 atoms, 30 k-points, bands at 12 k-points, cell with vacuum): 2.1 min on 16 vCPUs (AMD EPYC).", "Together these used 9.5 vCPU-hours.", "These runs were for 6 cuts of its faces together."]}}